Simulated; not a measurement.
{"formula": "CdV2O6", "space_group": "C2/m", "property": "band gap under pressure", "method": {"name": "r²SCAN, from cells of slightly less and more volume with the shape and atoms relaxed, at 0 K", "program": "dft", "known_error": "In our tests of r²SCAN on nine mostly stiff crystals without moments, the gap's dE/d ln V was on average 1.0 eV from the measured one and its dE/dP 7 meV per GPa, though a soft crystal's error per GPa can be many times that."}, "notes": ["The remaining notes are on the crystal's structure and ground state.", "In our tests on thirteen oxides of pentavalent V, the gap in r²SCAN was from 13% narrower than the measured one to 30% wider, and more often wider."], "caution": "Some of these results are doubtful; see the notes after them.", "values": {"gap_slope_with_pressure_meV_per_GPa": null, "gap_slope_with_log_volume_eV": null, "least_direct_gap_slope_with_log_volume_eV": null, "hydrostatic_bulk_modulus_GPa": 21.1}, "structure": {"cell": {"a": 9.895, "b": 3.593, "c": 7.074, "beta": 102.87}, "sites": [["Cd", "2a", 0, 0, 0], ["V", "4i", 0.2346, 0, 0.674], ["O", "4i", 0.0844, 0, 0.7325], ["O", "4i", 0.2477, 0, 0.3963], ["O", "4i", 0.3605, 0, 0.8777]], "relaxed_in": "r²SCAN", "starting_structure": "a calculated one from the Materials Project"}, "ground_state": {"method": "r²SCAN", "program": "dft", "energy_above_hull_meV_per_atom": 0, "band_gap_eV": 2.93, "magnetic_order": "none"}, "notes_on_the_results": {"notes": ["With 2% less and more volume (steps of 0.02 in ln V), and the shape and atoms relaxed, the pressure changes by +0.42 and −0.42 GPa, which is a bulk modulus of 21.1 GPa. Each 1% of volume changes a by 0.67%, b by −0.01% and c by 0.19%, and the angles too.", "The r²SCAN gap changes by −6 meV when squeezed and by −19 meV when stretched. Those make no single slope. The squeezed side alone gives a dE/d ln V of 0.31 eV and the stretched side −0.94, and neither counts as a result.", "The least direct gap changes by +31 meV when squeezed and by −19 meV when stretched. Those make no single slope. The squeezed side alone gives a dE/d ln V of −1.53 eV and the stretched side −0.94, and neither counts as a result."]}, "run_times": {"this_property": ["r²SCAN relaxation in a fixed cell, 9 runs (9 atoms, 384 k-points): from 8 s (1 step) to 21 s (6 steps) on 16 vCPUs (AMD EPYC), summing to 2.3 min.", "r²SCAN single point with band energies, 3 runs (9 atoms): from 8 s (80 k-points, bands at 78 k-points) to 10 s (100 k-points, bands at 78 k-points) on 4 vCPUs (AMD EPYC), summing to 27 s.", "Together these used 38 vCPU-minutes."]}}